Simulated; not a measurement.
{"formula": "Ag(BF4)2", "space_group": "C2/m", "property": "altermagnetism and spin splitting", "method": {"name": "r²SCAN+rVV10", "program": "dft", "known_error": "Its classing of a given order agreed with a second analysis for all 137 antiferromagnets in our tests, so it is as sure as the calculated order and structure."}, "notes": ["In the calculated order, spins are opposed in all of the Ag–Ag pairs at 5.09 Å and in none at 5.40 Å. The real crystal's pattern can be another.", "The remaining notes are on the crystal's structure and ground state.", "Without a U, the gap in r²SCAN+rVV10 of a compound with moments on an open d shell can be several times too narrow.", "r²SCAN+rVV10 can choose the wrong magnetic order, or give one to a crystal that really has none."], "structure": {"cell": {"a": 9.684, "b": 5.398, "c": 5.094, "beta": 109.8}, "sites": [["Ag", "2a", 0, 0, 0], ["B", "4i", 0.2007, 0, 0.6811], ["F", "4i", 0.1706, 0, 0.379], ["F", "4i", 0.3496, 0, 0.7976], ["F", "8j", 0.1333, 0.2069, 0.7497]], "relaxed_in": "r²SCAN+rVV10", "starting_structure": "a calculated one from the Alexandria database"}, "values": {"is_altermagnet": false, "largest_spin_moment_within_a_sphere_μB": 0.6}, "ground_state": {"method": "r²SCAN+rVV10", "program": "dft", "energy_above_hull_meV_per_atom": 27, "magnetic_order": "antiferromagnetic"}, "notes_on_the_results": {"notes": ["It isn't an altermagnet, since a translation takes one spin's atoms to the other's, which makes the two spins' bands the same at every k-point. None of the orders that were searched is one."]}}